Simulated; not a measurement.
{"formula": "YCo2RhSi2", "space_group": "Imma", "property": "optical response and colour of a metal", "method": {"name": "r²SCAN", "program": "dft", "known_error": "In our tests on 21 metals, its reflectance near 633 nm missed the measured one by 4 percentage points in the median, but by 19 to 28 in copper, TiN and AuAl₂, and in an earlier test by 38 in VN."}, "notes": ["The spectrum is that of independent particles, without local fields or spin–orbit coupling. The free electrons' damping isn't calculated, but taken as 0.1 eV. The transitions between bands are smeared by 0.1 eV, and their lifetimes, which would smooth peaks and dips, are left out.", "A reflectance is a flat surface's at normal incidence, and the colour is that of its mirror reflection in daylight. They and ε are means over polarisations. The film is free-standing and has that mean ε, and the sunlight is AM1.5G. The sphere is far smaller than the wavelength, and a value for a range is a mean over photon energy.", "The lowest plasmon is taken as the first energy at which ε₁ rises through zero with an ε₂ under 2, or under 5 if that zero is sharp. The strongest peak of energy loss can lie far higher. Over 8 eV ε₁ often grazes zero, so the plasmon can be many eV wide, and another zero could have counted. Its energy hasn't been tested against measurement.", "The remaining notes are on the crystal's structure and ground state.", "r²SCAN puts the magnetic metals Cr, Fe and Co too low in energy beside many of their compounds, so one that has been made can seem unstable, most of all where that element is among its competing phases."], "structure": {"cell": {"a": 6.854, "b": 9.418, "c": 5.237}, "sites": [["Y", "4e", 0, 0.25, 0.7184], ["Co", "8f", 0.2799, 0, 0], ["Rh", "4c", 0.25, 0.25, 0.25], ["Si", "8h", 0, 0.0687, 0.2022]], "relaxed_in": "r²SCAN", "starting_structure": "a calculated one, made by putting other elements into a structure from the Materials Project or the Crystallography Open Database and relaxing it with the learned potential PET-OMat"}, "values": {"unscreened_plasma_energy_of_free_electrons_eV": 2.77, "least_unscreened_plasma_energy_over_polarisations_eV": 1.88, "polarisation_of_plasmon_and_onset": "along a", "lowest_plasmon_eV": 18.89, "interband_onset_eV": null, "reflectance_percent": {"450 nm": 44, "550 nm": 49, "633 nm": 52, "650 nm": 53}, "permittivity_at_633_nm": {"ε1": -0.62, "ε2": 18}, "interband_ε2": {"0.5 eV": 41, "0.75 eV": 39, "1 eV": 30, "1.25 eV": 35, "1.5 eV": 31, "2 eV": 18, "3 eV": 12, "5 eV": 8.1}, "plasmonic_quality_−ε1/ε2_at_633_nm": 0.03, "colour_CIELAB": {"L*": 76, "a*": 1, "b*": 5, "C*": 5}, "sunlight_absorbed_by_an_opaque_piece_percent": 46, "daylight_through_a_10_nm_film_percent": 28, "width_of_hyperbolic_range_eV": 0.0, "absorption_of_a_small_sphere_in_water_um2_per_um3": {"400 to 700 nm": 16, "700 to 1350 nm": 4.6}, "mean_interband_ε2_from_800_to_2500_nm": 36}, "ground_state": {"method": "r²SCAN", "program": "dft", "energy_above_hull_meV_per_atom": 19, "magnetic_order": "none"}, "notes_on_the_results": {"notes": ["The free electrons' plasma energy is 2.77 eV (3.8 along a, 1.9 along b and 2.2 along c). The plasmon is given for light polarised along a, where the crystal conducts best. That polarisation's ε₁ first rises through zero at 0.94 eV, but with an ε₂ of 23 that is too damped to count as a plasmon. The lowest zero that is sharp, or has little loss, is the plasmon at 18.89 eV.", "Up to 8 eV, the mean ε₂ of the transitions between bands has a local peak of 50 at 0.6 eV. For light polarised along a, the ε₂ of the transitions between bands is already over 1 at 0.3 eV, the lowest energy that is looked at, so no onset is given. A clear window, in which it stays under 1 just above the plasmon, is looked for only where the plasmon lies under 5 eV.", "At 633 nm, by axis, ε is −8.2 + 23i along a, 1.0 + 14i along b and 5.3 + 18i along c. Depending on the polarisation, it reflects 63% along a, 46% along b and 48% along c, a contrast of 17 points.", "The absorption of a small sphere of it in water has no strong, clear peak between 0.5 and 5 eV, but rises to 46 μm² per μm³ by 5 eV. The sphere's plasmon needs ε₁ near −3.5 and a small ε₂.", "From 1.41 eV to 5.02 eV, ε₁ is negative for one polarisation and positive for another, and that is the widest of several such stretches. But to count as hyperbolic it has to be larger in size than ε₂ in both, and no such range is 0.05 eV wide. Within that stretch it comes nearest at 1.72 eV, where ε is −12 + 31i along a, −1.5 + 17i along b and 6.7 + 18i along c."]}, "run_times": {"this_property": ["r²SCAN single point with independent-particle optics (12 atoms, 432 k-points, 164 bands, k·p interpolation between the k-points): 4.2 min on 4 vCPUs (AMD EPYC)."]}}